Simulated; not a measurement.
{"formula": "YPt2Zn3", "space_group": "P6/mmm", "property": "Bader charges", "method": {"name": "r²SCAN, with Bader's analysis of the density", "program": "our DFT code", "known_error": "In our tests on over 100 crystals, our DFT code's and VASP's mean charges of an element differed by 0.01 e in the median, and by about 0.3 e at most, in perchlorates, where our DFT code's match a calculation with all the electrons."}, "notes": ["A Bader charge is not an oxidation state: in a salt it's usually smaller, and in an alloy it also counts how the atoms share the space.", "Our own script averages the atoms' charges, and gives any maximum of the density on a bond between two like atoms of a non-metal or metalloid to those atoms.", "Electrons between the atoms, as in an electride, count as an atom's unless the density has a maximum there.", "The values leave out spin–orbit coupling."], "structure": {"cell": {"a": 5.264, "c": 4.252}, "sites": [["Y", "1a", 0, 0, 0], ["Pt", "2c", "1/3", "2/3", 0], ["Zn", "3g", 0.5, 0, 0.5]], "relaxed_in": "r²SCAN", "starting_structure": "a calculated one from the Open Quantum Materials Database"}, "values": {"mean_charges_e": {"Y": 1.75, "Pt": -1.17, "Zn": 0.2}, "mean_basin_volumes_Å3": {"Y": 16.1, "Pt": 21.6, "Zn": 14.2}}, "ground_state": {"method": "r²SCAN", "program": "our DFT code", "energy_above_hull_meV_per_atom": 0, "magnetic_order": "none"}, "run_times": {"this_property": ["Our DFT code, r²SCAN single point with Bader charges (6 atoms, 1,200 k-points): 18 s on 4 vCPUs (AMD EPYC)."]}}